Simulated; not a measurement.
{"formula": "LaBiO3", "space_group": "R-3", "property": "orbital make-up of the electronic states", "method": {"name": "r²SCAN, with Löwdin's projections of the states", "program": "our DFT code", "known_error": "In our tests on 61 crystals, our DFT code and VASP agreed within 0.05 eV on a centre and 1 point on a share nine times in ten, but another choice of orbitals often changes a share by 10 to 60% of itself, and typically moves a centre by 0.1 eV, or by 0.3 for an early metal's d and 0.7 for a metal's p."}, "notes": ["Our DFT code projects the states on free atoms' orbitals, made orthogonal by Löwdin's method, and our own script averages over energy, so counts and shares are approximate.", "A shell's centre is the mean energy of the middle 80% of its filled states, over all its element's atoms, and its marks are the means around their 10% and 90% points. Its count includes its share of the bonds, so a formally empty shell has one too.", "What a shell has below the lowest energy that is counted, as in the 2s bands of N, O and F, is left out, so its count can be short.", "Energies are from the valence-band top, and states are counted down to −12 eV, or −17 for Bi 6s. A shell may have gaps between its marks, so its centre is a mean and needn't be a level. Weight in a distant band can pull a mark far out, and the centre too.", "The shares of the highest filled and the lowest empty state are means over any states that are degenerate with them. Those within 0.3 eV can differ, since a flatter band nearby can outweigh that state.", "The rest of the states lies in shells that aren't named, such as most elements' outer s, or in no orbital, as between the atoms. Most metals' empty p shells aren't projected on, so their neighbours' counts and shares take in part of that weight.", "The d shell of La is wide enough to take in part of the neighbours' states, so its weight in the filled states can be too high.", "The f shell of La is empty in the free atom, so its count is mixed in from other states, and its weight in the filled states depends much on the projection.", "r²SCAN puts the empty f levels of La too low, so their share of the lowest empty states can be too high.", "These states are calculated without spin–orbit coupling, which would split Bi 6p.", "The remaining notes are on the crystal's structure and ground state.", "With spin–orbit coupling a gap in r²SCAN is usually too narrow, so it needn't be nearer the real one than the gap without."], "caution": "The crystal's structure or ground state is in some doubt; see the notes after the results.", "structure": {"cell": {"a": 6.328, "c": 14.963}, "sites": [["La", "6c", 0, 0, 0.1304], ["Bi", "6c", 0, 0, 0.3525], ["O", "18f", 0.0354, 0.2782, 0.7429]], "relaxed_in": "r²SCAN", "starting_structure": "a calculated one from the Alexandria database"}, "values": {"filled_shells": {"La 5d": {"electrons_per_atom": 1.2, "centre_eV": -2.52, "lower_mark_eV": -4.4, "upper_mark_eV": -1.1}, "La 4f": {"electrons_per_atom": 0.2, "centre_eV": -1.62, "lower_mark_eV": -3.5, "upper_mark_eV": -0.5}, "Bi 6s": {"electrons_per_atom": 1.7, "centre_eV": -8.13, "lower_mark_eV": -9.5, "upper_mark_eV": -0.9}, "Bi 6p": {"electrons_per_atom": 1.4, "centre_eV": -3.21, "lower_mark_eV": -4.1, "upper_mark_eV": -1.3}, "O 2p": {"electrons_per_atom": 4.9, "centre_eV": -1.96, "lower_mark_eV": -3.8, "upper_mark_eV": -0.6}}, "shares_within_0.3_eV_of_the_valence_band_top_percent": {"O 2p": 78, "Bi 6s": 11, "Bi 6p": 5, "La 5d": 2, "La 4f": 1, "the rest": 3}, "shares_within_0.3_eV_of_the_conduction_band_bottom_percent": {"Bi 6p": 38, "La 5d": 15, "O 2p": 12, "Bi 6s": 7, "La 4f": 6, "the rest": 22}, "shares_of_the_highest_filled_state_percent": {"O 2p": 81, "Bi 6s": 11, "Bi 6p": 4, "La 4f": 2, "La 5d": 1, "the rest": 1}, "shares_of_the_lowest_empty_state_percent": {"Bi 6p": 37, "La 5d": 17, "O 2p": 11, "Bi 6s": 8, "La 4f": 5, "the rest": 23}}, "ground_state": {"method": "r²SCAN", "program": "our DFT code", "energy_above_hull_meV_per_atom": 84, "magnetic_order": "none"}, "notes_on_the_results": {"notes": ["The remaining notes are on the crystal's structure and ground state.", "Another structure of this formula, one built by analogy with a form of LaAsO₃, in space group P2_1/m, lies 5 meV per atom below the crystal.", "Without spin–orbit coupling, a wide gap in r²SCAN of an oxide of Bi is typically within about 10% of the measured edge of absorption."]}, "run_times": {"this_property": ["Our DFT code, r²SCAN single point with density of states (10 atoms, 5×5×5 k-mesh, 11×11×11 k-mesh for the density of states): 10 s on 16 vCPUs (AMD EPYC)."]}}